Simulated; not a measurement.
{"formula": "TaN", "space_group": "Fm-3m", "property": "dilute substitutional solute", "of": {"solute": "Zr", "on_the_site_of": "Ta"}, "method": {"name": "r²SCAN supercell, relaxed in a fixed cell and corrected for its strain", "program": "dft", "known_error": "In pure non-magnetic metals, plain r²SCAN missed 22 measured heats of solution by 0.13 eV on average and up to 0.5, 32 changes of volume by 0.6 Å³ and up to 3.8, with transition metals' the worst, and 18 bindings with a vacancy by 0.07 eV and up to 0.2, and all three heats at saturation were 0.3 to 0.7 eV too high; no compound was checked."}, "notes": ["One atom of Zr took the place of one of Ta in a supercell of 54 atoms that repeats every 9.3 Å, and the atoms were relaxed in the fixed cell.", "No site between the atoms was calculated. Each relaxation kept its starting symmetry, so a lower form with less would have been missed. Zero-point motion and the entropy of vibrations are left out.", "The values leave out spin–orbit coupling."], "caution": "Some of these results are doubtful; see the notes after them.", "structure": {"cell": {"a": 4.396}, "sites": [["Ta", "4a", 0, 0, 0], ["N", "4b", 0.5, 0.5, 0.5]], "relaxed_in": "r²SCAN", "starting_structure": "a calculated one from the Materials Project"}, "values": {"replaces": "Ta", "heat_of_solution_from_its_element_eV": -2.64, "chemical_potential_of_the_replaced_atom_for_that_heat_from_its_element_eV": -0.6, "heat_of_solution_at_saturation_eV": -0.63, "change_of_volume_Å3_per_solute_atom": 2.6, "strongest_binding_with_a_neighbouring_vacancy_that_is_not_rare_at_that_chemical_potential_eV": null}, "ground_state": {"method": "r²SCAN", "program": "dft", "energy_above_hull_meV_per_atom": 397, "magnetic_order": "none"}, "notes_on_the_results": {"notes": ["With a vacancy of N at 2.20 Å, a check fails. The crystal itself has a lower form, into which the defect lets it relax. With the atom put back, the supercell of 54 atoms relaxes to 41 meV per atom under the crystal, or 2.20 eV in all. There N has moved furthest, by 0.30 Å, and to within 0.1 Å the space group is I4mm. So any figure below for the binding energy is only as calculated, and doesn't count as a value.", "Its heat of solution on Ta is −2.64 eV, counted from ω-Zr (space group P6/mmm, lower in r²SCAN than its usual form), so dissolving it gives off heat. That is for the growth of the host that favours the solute most, with a chemical potential, counted from the element at 0 K, of −0.60 eV for Ta, in equilibrium with solid Ta₅N₆ from the Materials Project. At saturation the heat on Ta is −0.63 eV, with chemical potentials, counted from the elements at 0 K, of −2.01 eV for Zr and −0.60 eV for Ta, in equilibrium with solid ZrN from our own calculations. That heat depends on how stable solid ZrN really is, for which only a predicted structure was used. With little or no cost even then, it may dissolve far beyond the dilute limit, or form a compound that isn't listed. The other elements' sites weren't calculated, and may be cheaper. The host lies 289 meV per atom above its competing phases, which set the chemical potentials. Its own atoms' are on average that much higher, and one element's may be several times that, which would shift the heats.", "Relaxing moves the nearest atoms: 6 N by under 0.01 Å on average. By the cell's stress and the host's bulk modulus, each atom of Zr would swell the crystal by 2.6 Å³, or 24% of a mean atom's volume. The Zr has next to no moment.", "Its binding energy with a vacancy of N at 2.20 Å is −2.18 eV, so they repel. There the Zr, which is on Ta, moves 0.04 Å towards the empty site. With other neighbours it is −0.99 eV for Ta at 3.11 Å. Each is counted from the solute and the vacancy in cells of their own, with every cell corrected for its strain. A lone vacancy takes −2.79 eV on N and −2.47 eV on Ta, in the growth for which the heat of solution is given. A kind that takes over 0.3 eV more than the cheapest is rare, and its binding doesn't count.", "With a vacancy of Ta at 3.11 Å, a check fails. The crystal itself has a lower form, into which the defect lets it relax. With the atom put back, the supercell of 54 atoms relaxes to 45 meV per atom under the crystal, or 2.43 eV in all. There Ta has moved furthest, by 0.28 Å, and to within 0.1 Å the space group is Imm2. The electrons or holes that it frees crowd the bands of so small a supercell, which can make its energy far too high. That bears on no value, but does on any figure above for that site or pair.", "The remaining notes are on the crystal's structure and ground state.", "The crystal lies 397 meV per atom above another structure of this formula, a measured one (COD 2106407) in space group P-62m."]}, "run_times": {"this_property": ["Choice of a supercell: 3 s on 16 vCPUs (Intel Xeon).", "r²SCAN single point, 4 runs: from 3 s (2 atoms, 21×21×21 k-mesh) to 43 s (54 atoms, 7×7×7 k-mesh) on 4 vCPUs, summing to 55 s.", "r²SCAN single point, 15 runs: from 12 s (53 atoms, 3×3×3 k-mesh, spin-polarised) to 2.4 min (54 atoms, 7×7×7 k-mesh) on 16 vCPUs (AMD EPYC), summing to 12 min.", "r²SCAN relaxation in a fixed cell, 10 runs (3×3×3 k-mesh): from 11 s (54 atoms, 5 steps) to 49 s (53 atoms, 14 steps) on 16 vCPUs, summing to 4.5 min.", "Together these used 4.4 vCPU-hours.", "Its runs, timed or not, include those on the perfect crystal, but not any shared ones behind its elements' energies and its competing phases."]}}